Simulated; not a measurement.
{"formula": "RbCoAsCl6", "space_group": "C2", "property": "effective masses", "method": {"name": "r²SCAN+U+rVV10 without spin–orbit coupling or phonons, as the bare bands' conductivity masses, averaged over each edge's carriers at 300 K", "program": "The DFT code and BoltzTraP2 26.3.1"}, "notes": ["A carrier's mass is the harmonic mean over directions.", "The distance to the next band is the least at one k-point, among the states within 0.1 eV of the edge.", "A density-of-states mass is that of one band with both spins which would hold as many carriers.", "The moments are held in their order, which a real crystal may have lost at 300 K. Another order, even of nearly the same energy, can halve or double a heavy mass.", "Values are capped at 50 mₑ. A heavier mass is only rough, and the interpolation's noise can make it far too light.", "These masses can depend strongly on the U, and with the same U two codes differed by a quarter in one of our tests. Real carriers in such a crystal may hop as small polarons, which are left out.", "Coordinates of k are in the reciprocal axes of the conventional cell.", "The remaining notes are on the crystal's structure and ground state.", "The crystal's structure is within 0.1 Å of space group P312.", "In our tests on five chlorides and bromides, the gap in r²SCAN with a U was up to 1.5 eV too narrow.", "r²SCAN+U+rVV10 can choose the wrong magnetic order, or give one to a crystal that really has none.", "With a U, an order of the d orbitals can distort a crystal far more than it really does."], "caution": "Some of these results are doubtful; see the notes after them.", "structure": {"cell": {"a": 6.376, "b": 11.092, "c": 7.264, "beta": 90.11}, "sites": [["Rb", "2a", 0, 0, 0], ["Co", "2b", 0, 0.667, 0.5], ["As", "2b", 0, 0.3338, 0.5], ["Cl", "4c", 0.1275, 0.5031, 0.6973], ["Cl", "4c", 0.178, 0.8152, 0.6944], ["Cl", "4c", 0.1882, 0.1824, 0.6956]], "relaxed_in": "r²SCAN+U+rVV10 (U = 2.3 eV on Co)", "starting_structure": "a calculated one from the Alexandria database"}, "values": {"electron_mass_mₑ": 47, "electron_masses_by_direction_mₑ": {"along b": 23, "at 3° from the normal to the bc plane": "over 50", "at 3° from c": "over 50"}, "electron_density_of_states_mass_mₑ": 17, "effective_density_of_conduction_states_at_300_K_per_cm3": 1.7e+21, "conduction_bottom_at": "Γ", "distance_to_the_next_conduction_band_of_its_spin_eV": 0.59, "distance_to_the_conduction_bottom_of_the_other_spin_eV": 0.79, "hole_mass_mₑ": 6.0, "hole_masses_by_direction_mₑ": {"along b": 5.0, "at 10° from [10−1]": 5.9, "at 18° from [101]": 7.6}, "hole_density_of_states_mass_mₑ": 4.5, "effective_density_of_valence_states_at_300_K_per_cm3": 2.4e+20, "valence_top_at": "near k = (0.2, 0, −0.5)", "distance_to_the_next_valence_band_of_its_spin_eV": 0.56, "distance_to_the_valence_top_of_the_other_spin_eV": 0.16}, "ground_state": {"method": "r²SCAN+U+rVV10", "program": "dft", "energy_above_hull_meV_per_atom": 70, "magnetic_order": "ferromagnetic", "kind_of_order_is_decided_in_this_method": false}, "notes_on_the_results": {"notes": ["The conduction band comes within 0.02 eV of its bottom at a point near k = (0.2, 0, −0.5) too.", "Electrons, whose edge lies at Γ: 22.9 mₑ along b, 55 at 3° from the normal to the bc plane and 440 at 3° from c, with a harmonic mean of 46.6. Their band comes within 0.02 eV of that edge at a point near k = (0.2, 0, −0.5), where the gap counts as direct. Their density-of-states mass, that of one band with both spins which would hold as many carriers as all their valleys do, is 16.5 mₑ. At the edge's own wavevector, the next band of its spin lies 0.78 eV higher. Among the states within 0.1 eV of the edge, that vertical distance falls to about 0.59 eV. The other spin's edge lies about 0.79 eV higher.", "The remaining notes are on the crystal's structure and ground state.", "The crystal's relaxation began in space group P312 with 9 atoms in the primitive cell, and didn't keep that symmetry.", "The magnetic order is undecided, since the lowest states are too close to rank with confidence.", "The gap depends on the order: in r²SCAN+U+rVV10 and on the same k-points, another state, with opposed spins and no net moment, has a gap that is 0.07 eV wider."], "on_the_method": {"known_error": "We have no test on magnets or on bands as narrow as its electrons' and holes', whose masses depend strongly on the functional and the U, and whose real carriers often hop as small polarons."}}, "run_times": {"this_property": ["r²SCAN+U+rVV10 single point with band energies, 5 runs (9 atoms, 144 k-points, spin-polarised): from 11 s (bands at 2 k-points) to 52 s (bands at 320 k-points) on 16 vCPUs, summing to 2.6 min.", "BoltzTraP2, band interpolation and Boltzmann transport (9 atoms, 3 bands, 330 irreducible k-points): 5 s on 4 vCPUs (Intel Xeon).", "Together these used 42 vCPU-minutes."]}}